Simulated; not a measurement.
{"formula": "Ag2PuO4", "space_group": "Cmmm", "property": "orbital make-up of the electronic states", "method": {"name": "r²SCAN+U (U = 1 eV on Pu), with Löwdin's projections of the states", "program": "dft", "known_error": "We haven't tested it with a U on an f shell, and without a U another choice of orbitals often changes a share by 10 to 60% of itself, and typically moves a centre by 0.1 eV, or by 0.3 for an early metal's d and 0.7 for a metal's p."}, "notes": ["The DFT code projects the states on free atoms' orbitals, made orthogonal by Löwdin's method, and our own script averages over energy, so counts and shares are approximate.", "A shell's centre is the mean energy of the middle 80% of its filled states, over all its element's atoms, and its marks are the means around their 10% and 90% points. Its count includes its share of the bonds, so a formally empty shell has one too.", "What a shell has below the lowest energy that is counted, as in the 2s bands of N, O and F, is left out, so its count can be short.", "Energies are from the valence-band top, and states are counted down to −12 eV. A shell may have gaps between its marks, so its centre is a mean and needn't be a level. Weight in a distant band can pull a mark far out, and the centre too.", "The U lowers the filled states of the shell that it acts on and raises the empty ones, so these figures depend on its size.", "In reality the 5f states of Pu are much changed by spin–orbit coupling and by correlation, which are left out, so their figures are only a rough guide.", "The shares of the highest filled and the lowest empty state are means over any states that are degenerate with them. Those within 0.3 eV can differ, since a flatter band nearby can outweigh that state.", "The rest of the states lies in shells that aren't named, such as most elements' outer s, or in no orbital, as between the atoms. Most metals' empty p shells aren't projected on, so their neighbours' counts and shares take in part of that weight.", "The d shell of Pu is wide enough to take in part of the neighbours' states, so its weight in the filled states can be too high.", "The remaining notes are on the crystal's structure and ground state.", "r²SCAN+U can choose the wrong magnetic order, or give one to a crystal that really has none."], "caution": "The crystal's structure or ground state is in some doubt; see the notes after the results.", "structure": {"cell": {"a": 6.527, "b": 10.884, "c": 3.635}, "sites": [["Ag", "4e", 0.25, 0.25, 0], ["Pu", "2c", 0.5, 0, 0.5], ["O", "4h", 0.231, 0, 0.5], ["O", "4i", 0, 0.3689, 0]], "relaxed_in": "r²SCAN+U (U = 1 eV on Pu)", "starting_structure": "a calculated one from the Alexandria database"}, "values": {"filled_shells": {"Ag 4d": {"electrons_per_atom": 9.7, "centre_eV": -2.73, "lower_mark_eV": -4.5, "upper_mark_eV": -1.3}, "Pu 6d": {"electrons_per_atom": 1.6, "centre_eV": -4.48, "lower_mark_eV": -5.8, "upper_mark_eV": -2.3}, "Pu 5f": {"electrons_per_atom": 4.8, "centre_eV": -2.62, "lower_mark_eV": -4.2, "upper_mark_eV": -1.1}, "O 2p": {"electrons_per_atom": 4.5, "centre_eV": -3.71, "lower_mark_eV": -5.4, "upper_mark_eV": -1.4}}, "shares_within_0.3_eV_of_the_valence_band_top_percent": {"Ag 4d": 45, "O 2p": 35, "Pu 5f": 7, "Pu 6d": 1, "the rest": 13}, "shares_within_0.3_eV_of_the_conduction_band_bottom_percent": {"Pu 5f": 86, "O 2p": 9, "Ag 4d": 1, "the rest": 3}, "shares_of_the_highest_filled_state_percent": {"Ag 4d": 48, "O 2p": 41, "Pu 6d": 1, "the rest": 10}, "shares_of_the_lowest_empty_state_percent": {"Pu 5f": 90, "O 2p": 6, "Pu 6d": 1, "the rest": 3}, "other_spins_edge_below_the_valence_band_top_eV": 0.04, "other_spins_edge_above_the_conduction_band_bottom_eV": 0.52, "top_and_bottom_have_opposite_spins": false}, "ground_state": {"method": "r²SCAN+U", "program": "dft", "energy_above_hull_meV_per_atom": 134, "magnetic_order": "ferromagnetic", "kind_of_order_is_decided_in_this_method": false}, "notes_on_the_results": {"notes": ["The remaining notes are on the crystal's structure and ground state.", "The ground state's moments on plutonium are the spins alone, without the orbital moments that spin–orbit coupling brings. The real moments on plutonium, and their order, may be quite different, or they may vanish.", "The magnetic order is undecided, since the lowest states are too close to rank with confidence.", "An order of the f orbitals strains the crystal by up to 0.6% and shifts atoms by up to 0.09 Å, which is averaged out in the structure that is given.", "The electrons with a U may settle in several states, and this is the lowest that a search found in this cell."]}, "run_times": {"this_property": ["r²SCAN+U single point with density of states (7 atoms, 240 k-points, 1,500-point k-mesh for the density of states, spin-polarised): 51 s on 16 vCPUs (Intel Xeon)."]}}